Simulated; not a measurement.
{"formula": "ZnPt2AuO6", "space_group": "Cmmm", "property": "optical response and colour of a metal", "method": {"name": "r²SCAN", "program": "dft", "known_error": "In our tests on 21 metals, its reflectance near 633 nm missed the measured one by 4 percentage points in the median, but by 19 to 28 in copper, TiN and AuAl₂, and in an earlier test by 38 in VN."}, "notes": ["The spectrum is that of independent particles, without local fields or spin–orbit coupling. The free electrons' damping isn't calculated, but taken as 0.1 eV. The transitions between bands are smeared by 0.1 eV, and their lifetimes, which would smooth peaks and dips, are left out.", "A reflectance is a flat surface's at normal incidence, and the colour is that of its mirror reflection in daylight. They and ε are means over polarisations. The film is free-standing and has that mean ε, and the sunlight is AM1.5G. The sphere is far smaller than the wavelength, and a value for a range is a mean over photon energy.", "The lowest plasmon is taken as the first energy at which ε₁ rises through zero with an ε₂ under 2, or under 5 if that zero is sharp. The strongest peak of energy loss can lie far higher."], "values": {"unscreened_plasma_energy_of_free_electrons_eV": 2.43, "least_unscreened_plasma_energy_over_polarisations_eV": 1.27, "polarisation_of_plasmon_and_onset": "along c", "lowest_plasmon_eV": 1.11, "interband_onset_eV": null, "width_of_clear_window_above_plasmon_eV": 1.13, "reflectance_percent": {"450 nm": 31, "550 nm": 28, "633 nm": 23, "650 nm": 23}, "permittivity_at_633_nm": {"ε1": 8.3, "ε2": 0.56}, "interband_ε2": {"0.5 eV": 4.7, "0.75 eV": 1.5, "1 eV": 0.64, "1.25 eV": 0.65, "1.5 eV": 0.7, "2 eV": 0.49, "3 eV": 6.1, "5 eV": 9.4}, "colour_CIELAB": {"L*": 60, "a*": -4, "b*": -5, "C*": 7}, "sunlight_absorbed_by_an_opaque_piece_percent": 72, "daylight_through_a_10_nm_film_percent": 69, "width_of_hyperbolic_range_eV": 0.25, "absorption_of_a_small_sphere_in_water_um2_per_um3": {"400 to 700 nm": 4.2, "700 to 1350 nm": 4.9}, "mean_interband_ε2_from_800_to_2500_nm": 1.4}, "structure": {"cell": {"a": 7.059, "b": 10, "c": 3.295}, "sites": [["Zn", "2a", 0, 0, 0], ["Pt", "4f", 0.25, 0.25, 0.5], ["Au", "2b", 0.5, 0, 0], ["O", "4j", 0, 0.1472, 0.5], ["O", "8p", 0.211, 0.3685, 0]], "relaxed_in": "r²SCAN", "starting_structure": "a calculated one, made by putting other elements into a structure from the Materials Project or the Crystallography Open Database and relaxing it with the learned potential PET-OMat"}, "ground_state": {"method": "r²SCAN", "program": "dft", "energy_above_hull_meV_per_atom": 72, "magnetic_order": "none"}, "notes_on_the_results": {"notes": ["The free electrons' plasma energy is 2.43 eV (1.3 along a, 2.5 along b and 3.2 along c). The plasmon is given for light polarised along c, where the crystal conducts best. With the transitions between bands, the lowest plasmon lies at 1.11 eV, where that polarisation's ε₁ rises through zero and ε₂, with the free electrons' part, is 1.0. By axis, the lowest plasmons are: none under 8 eV (a zero at 0.34 eV is too damped) along a, 0.96 eV along b and 1.11 eV along c.", "Up to 8 eV, the mean ε₂ of the transitions between bands has local peaks of 11 at 4.0 eV, 9.5 at 5.0 eV and 6.2 at 6.7 eV. For light polarised along c, the ε₂ of the transitions between bands is already over 1 at 0.3 eV, the lowest energy that is looked at, so no onset is given. But it falls under 1 higher up. Counting only energies below 5 eV, it stays there longest from 0.64 eV, and that stretch ends at 2.24 eV. It stays under 1 from the plasmon up to 2.24 eV, which is a clear window of 1.13 eV.", "At 633 nm, depending on the polarisation, it reflects 27% along a, 24% along b and 20% along c, a contrast of 7 points.", "Between 0.5 and 5 eV, a small sphere of it in water absorbs with its most prominent peak at 0.94 eV, where its cross-section for each volume is 28 μm² per μm³ and ε is −3.5 + 1.4i for the polarisation that absorbs most. By 5 eV that cross-section has risen further, to 39. The sphere's plasmon needs ε₁ near −3.5 and a small ε₂.", "From 0.79 eV to 1.04 eV the crystal is hyperbolic: ε₁ is negative for one polarisation and positive for another, and in both larger in size than ε₂. The loss matters least at 0.87 eV, where ε is 4.2 + 1.3i along a, −1.9 + 1.8i along b and −5.6 + 1.7i along c. Its lower end is set by the positive ε₁, and just beyond it ε is 1.9 + 2.4i along a. Its upper end is set by the negative ε₁, and just beyond it ε is −1.0 + 1.1i along c."]}, "run_times": {"this_property": ["r²SCAN single point with independent-particle optics (10 atoms, 504 k-points, 49 empty bands, k·p interpolation between the k-points): 68 min on 4 vCPUs (Intel Xeon Platinum 8259CL)."]}}